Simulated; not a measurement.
{"formula": "Hf2MnRu", "space_group": "P4/mmm", "property": "electric field gradients and quadrupole couplings", "method": {"name": "r²SCAN", "program": "dft", "known_error": "In our tests on 74 crystals, none a known magnet or with a U, 83 quadrupole couplings lay typically 10% from the measured ones, but small ones can be far off, and in four salts with nearly degenerate d orbitals Fe's Mössbauer splittings were mostly 1.6 to 3 times too large."}, "notes": ["The gradients are for atoms at rest. Vzz is the tensor's principal value of largest size. A coupling is the size of eQVzz/h, for the isotope's tabulated quadrupole moment Q (Stone, IAEA, INDC(NDS)-0833, 2021).", "Spin–orbit coupling is left out, which can move the gradients at and beside Hf. In our tests it moved some heavy elements' by next to nothing, and Bi's in Bi₂Se₃ by over half.", "The gradients are those of the magnetic state, whose order, uneven filling of the orbitals or slight distortion can give a site a gradient or an asymmetry that the structure's symmetry forbids. Where it makes a site's atoms differ, the largest is given. An NQR line leaves out the hyperfine field of that order, which would split it.", "The remaining notes are on the crystal's structure and ground state.", "r²SCAN can give a metal moments that are too large, or that the real one lacks, and can choose the wrong order."], "caution": "Some of these results are doubtful; see the notes after them.", "values": {"sites": {"Hf": {"Vzz_1e21_V_per_m2": -11.3, "asymmetry": 0.53, "isotope": "177Hf", "quadrupole_coupling_size_MHz": 921, "highest_NQR_line_MHz": 192}, "Mn": {"Vzz_1e21_V_per_m2": 0.64, "asymmetry": 0.0, "Vzz_axis": "along c", "isotope": "55Mn", "quadrupole_coupling_size_MHz": 5.1, "highest_NQR_line_MHz": 1.53}, "Ru": {"Vzz_1e21_V_per_m2": -3.19, "asymmetry": 0.0, "isotope": "101Ru", "quadrupole_coupling_size_MHz": 35.5, "highest_NQR_line_MHz": 10.6}}}, "structure": {"cell": {"a": 4.601, "c": 3.189}, "sites": [["Hf", "2e", 0, 0.5, 0.5], ["Mn", "1a", 0, 0, 0], ["Ru", "1c", 0.5, 0.5, 0]], "relaxed_in": "r²SCAN", "starting_structure": "a calculated one from the Alexandria database"}, "ground_state": {"method": "r²SCAN", "program": "dft", "energy_above_hull_meV_per_atom": 85, "magnetic_order": "antiferromagnetic"}, "notes_on_the_results": {"notes": ["At Mn, a coarser mesh of k-points changes the gradient by 5%.", "By Löwdin's projections, Mn's d orbitals hold 5.81 electrons, and dxy + dx²−y² − (dxz + dyz)/2 − dz² is +0.05, with z along the axis of Vzz. These counts move charge from anions to cations, so they compare only between sites with like neighbours, and to about 0.03 electron. A positive imbalance makes Vzz more positive, but uneven p orbitals, which aren't counted, often outweigh it.", "At Hf and Ru, a coarser mesh of k-points may change the gradient by up to a quarter, or by 0.04 × 10²¹ V/m² where it is small.", "The remaining notes are on the crystal's structure and ground state.", "Against the structure on which the magnetic orders were first compared, the lowest one's relaxation strains the crystal by up to 1.5%."]}, "run_times": {"this_property": ["r²SCAN single point with electric field gradients, 2 runs (8 atoms, spin-polarised): 19 s (1,372 k-points) and 38 s (2,916 k-points) on 16 vCPUs (AMD EPYC).", "r²SCAN single point (8 atoms, 648 k-points, spin-polarised): 1.9 min on 4 vCPUs (Intel Xeon).", "Together these used 23 vCPU-minutes."]}}